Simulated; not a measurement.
{"material": "amorphous Si₇₂Ca₁₇B₁₁ oxynitride with 59% N", "nominal_atomic_percent": {"B": 4.64, "Ca": 7.17, "N": 34.11, "O": 23.71, "Si": 30.37}, "how_its_cells_were_made": "The learned potential PET-MAD-S 1.6 cooled 6 melts of about 100 atoms (starting temperature 3900 to 4300 K) at 110 to 120 K/ps, with its pressure corrected to DFT's, to 45% of their starting temperature, and then to 300 K in a few ps. VASP, in r²SCAN+rVV10 without spin, then relaxed each glass's atoms and volume at 0 K. Springs kept the hot anions from pairing. So fast a quench leaves more disorder than a real glass has, and the composition may really crystallise or unmix.", "caution": "Some of these results are doubtful; see the notes after them.", "cell": "Number 4 of 6. One cell's values scatter about the glass's.", "atoms_in_the_cell": {"B": 5, "Ca": 7, "N": 35, "O": 24, "Si": 31}, "structure": {"method": "A learned potential's quench, last relaxed in r²SCAN+rVV10 by our DFT code.", "cubic_cell_side_angstrom": 10.81, "positions_angstrom": {"B": [[6.96, 1.81, 5.79], [2.97, 7.78, 3.21], [2.22, 6.4, 1.25], [7.58, 0.6, 3.32], [4.84, 0.7, 10.72]], "Ca": [[4.63, 8.65, 1.07], [1.73, 1.07, 6.93], [4.04, 2.7, 4.63], [9.3, 2.84, 6.88], [5.56, 9.33, 5.98], [10.38, 5.99, 7.66], [5.85, 5.58, 1.43]], "N": [[6.26, 2.89, 5.44], [9.39, 4.42, 1.54], [3.21, 7.06, 1.99], [2.23, 6.56, 10.52], [6.82, 5.92, 10.1], [10.75, 7.75, 9.26], [8.87, 9.23, 2.2], [5.47, 5.65, 7.69], [10.23, 4.88, 10.07], [10.25, 2.43, 10.22], [8.18, 8.74, 10.01], [0.75, 8.01, 6.68], [1.07, 5.54, 1.66], [2.78, 5.37, 7.98], [2.11, 3.68, 10.07], [0.37, 10.76, 2.71], [0.55, 2.7, 2.76], [6.89, 4.41, 3.04], [4.57, 2.1, 0.09], [6.81, 7.91, 1.67], [0.53, 3.56, 7.82], [1.88, 10.0, 5.14], [9.34, 9.53, 7.44], [7.12, 5.68, 5.43], [3.66, 7.92, 6.67], [6.19, 0.51, 10.29], [7.89, 0.94, 6.08], [10.81, 1.37, 5.15], [6.66, 10.09, 7.83], [7.57, 2.98, 0.13], [8.81, 1.15, 3.14], [6.6, 10.52, 3.24], [2.24, 7.34, 4.35], [1.94, 1.21, 0.65], [9.01, 3.65, 4.39]], "O": [[4.36, 0.26, 5.12], [2.77, 2.96, 6.4], [10.02, 9.52, 4.84], [2.91, 3.42, 1.74], [7.27, 8.21, 4.39], [1.86, 9.21, 10.76], [9.11, 0.46, 0.63], [2.3, 0.37, 8.88], [8.29, 4.73, 7.58], [9.58, 7.05, 0.85], [10.51, 10.4, 9.64], [4.38, 5.05, 10.24], [1.24, 5.19, 5.89], [9.23, 7.25, 5.85], [7.48, 7.25, 7.82], [2.76, 0.97, 3.24], [3.83, 5.46, 5.55], [5.74, 8.48, 9.74], [8.65, 1.0, 8.65], [5.91, 3.32, 8.97], [3.95, 10.47, 0.02], [8.9, 6.23, 3.43], [2.42, 4.51, 3.76], [3.59, 9.12, 3.25]], "Si": [[9.07, 3.59, 0.06], [6.58, 9.89, 9.45], [8.57, 4.65, 2.96], [3.22, 10.48, 4.17], [10.35, 5.62, 0.8], [1.56, 4.07, 2.45], [7.02, 7.4, 9.39], [9.99, 2.28, 3.94], [7.14, 4.1, 4.67], [2.38, 5.72, 4.82], [9.56, 10.76, 2.09], [9.62, 0.91, 9.99], [8.14, 6.84, 4.72], [1.35, 7.88, 10.01], [9.75, 9.06, 9.05], [2.85, 5.18, 9.66], [2.35, 10.74, 10.38], [10.11, 8.61, 6.19], [8.39, 8.15, 0.96], [0.46, 3.58, 9.5], [2.94, 2.61, 0.32], [7.3, 9.0, 2.93], [8.12, 10.76, 7.41], [3.99, 6.27, 7.01], [7.13, 5.75, 7.14], [6.25, 2.33, 10.25], [1.41, 1.23, 2.28], [5.72, 4.93, 9.24], [0.35, 10.63, 4.5], [2.15, 8.32, 5.87], [1.91, 4.16, 7.04]]}}, "density": {"method": "The volume that VASP's r²SCAN+rVV10 gave after the learned potential's quench.", "known_error": "It was 4% from the measured density (root mean square) in 45 oxide glasses and dense films.", "g_per_cm3": 2.73}, "thermal_conductivity": {"method": "Calculated by the harmonic theory of Allen and Feldman, in r²SCAN+rVV10 without spin, by our plane-wave PAW DFT code. That relaxed the cell's atoms again at its volume, to 0.003 eV/Å, and found its force constants by perturbation theory, at 500 eV and Γ. They were interpolated to 4×4×4 wavevectors, with the long-ranged forces of the Born charges. A mode's diffusivity sums its couplings to the others by the heat flux, and we gave that sum's delta function a Gaussian's standard deviation of 1.6 meV, which is four spacings of the lower half of the modes. The modes have Bose–Einstein statistics, and the structure is frozen at every temperature. Anharmonicity, the long free paths of sound waves, any electrons' heat and a film's interfaces are left out.", "known_error": "It usually reads low, and it failed its check on films. For about 55 bulk oxide glasses at room temperature, it gave a median 0.8 of the measured value, and 0.65 to 1.1 for eight in ten. About a quarter of those were measured as diffusivities, which we multiplied by our own heat capacities. For 19 oxide and nitride films the median was 0.8 too, but that range was 0.5 to 1.6, and it predicted the changes between one laboratory's films no better than assuming none. In–Zn and In–Ga–Zn oxides read 0.45 to 0.75, and no oxide of Hf or Zr could be checked. Other temperatures are nearly unchecked, and the cold values can be much lower still, as Si₃N₄'s was at 100 K.", "at_300_k_w_per_m_k": 0.932, "along_x_y_and_z_at_300_k_w_per_m_k": [0.77, 1.1, 0.925], "by_temperature_w_per_m_k": {"100 K": 0.416, "150 K": 0.608, "200 K": 0.748, "250 K": 0.853, "300 K": 0.932, "400 K": 1.04, "500 K": 1.11, "600 K": 1.15}}, "dielectric_response": {"method": "Perturbation theory in r²SCAN+rVV10 by our DFT code, on a shifted 2×2×2 mesh, with the ions' part from the harmonic modes at Γ. One soft mode can dominate that part in a cell.", "known_error": "These weren't themselves checked against measurements. In 356 oxide cells both constants were a median 2% above those of a method in VASP, whose static constant erred by about 25% against measured oxides. That one was 1.6 to 1.8 times too high for five of nine films with much La or Zr, and only 0.4 to 0.6 of the four highest measured constants, those of Nb₂O₅, SrTa₂O₆, LaLuO₃ and a bismuth borate.", "electronic_dielectric_constant": 3.32, "static_dielectric_constant": 8.03, "mean_born_charges_e": {"B": 1.85, "Ca": 2.45, "N": -2.23, "O": -1.92, "Si": 3.15}}, "notes_on_the_results": {"caution": ["In this cell, as last relaxed in r²SCAN+rVV10 by our DFT code, boron has only two neighbours within 2 Å at 2 of 5 sites. The learned potential's fast quench often leaves such atoms, which a real glass needn't have. In r²SCAN+rVV10, cells with them typically have a harmonic mode at 1,800 to 2,100 cm⁻¹, which cells without them lack."]}, "run_times": ["r²SCAN+rVV10 relaxation, perturbation theory with a field and Allen–Feldman sums in our DFT code (102 atoms): 364 s on 16 vCPUs (AMD EPYC)."]}